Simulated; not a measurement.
{"film": "amorphous InGaZnO₄", "defect": "one added H", "method": "Plane-wave PAW DFT in VASP 6.6.1, with the potentials In_d, Ga_d_GW, Zn, O and H, at 450 eV, in a periodic amorphous cell of about 72 metal atoms, made self-consistent at the one k-point (¼, ¼, ¼). Each run begins with a rough one in PBEsol, which in a charged cell gives a BRMIX warning, as it starts from neutral atoms. Every run is a single point at a structure that r²SCAN relaxed in our DFT code, in a cell that a learned potential had quenched. A defect's structure is a minimum from a search about one site. It needn't be the lowest there, nor its charge the stable one. The cell has one defect for about 100 O, and a uniform background cancels any charge. Its O are matched to the perfect film's by the least movement, which also names any vacant site, and a distance from the defect is from the nearest of that site and its H. r²SCAN and LAK are meta-GGAs, and HSE06 is a screened hybrid. A shift is a core electron's binding energy, as XPS sees it, less its element's mean in the perfect cell. An initial-state shift has no hole, and is that of the depth of r²SCAN's 1s level, for the metals too. A shift with the hole comes from the cost in total energy of taking an electron from one atom's O 1s, In 3d, Ga 2p or Zn 2p shell and out of the cell, while the valence electrons relax, without spin, and the atoms and the other core electrons are held. That cost less the 1s level's depth is set against its mean over eight O, or two atoms of that metal, drawn at random from the perfect cell, and the difference is added to the initial-state shift. A defect's cell is aligned with the perfect one on the levels of the half of the atoms that lie furthest from the defect. The atoms described are any hydroxyl's O, the nearest metal to any H on metal and, where electrons are trapped, the nearby metal or pair of metals whose spheres gain most s electrons in r²SCAN. Beside an H, those must also match the metals that hold the electrons in our DFT code. If that leaves no O or no metal, the most changed one is added, which is that within 4 Å whose 1s level the defect moves most, up or down. In, Ga and Zn count as bonded to O within 2.65, 2.35 and 2.5 Å, and to H within 2.45, 2.2 and 2.25, and H to O within 1.3.", "film's_making": "The film is modelled by 8 cubic, periodic and stoichiometric cells of 168 atoms, with no surface and no hydrogen of their own. A learned potential cooled each from a melt, at 10 K/ps from 1,900 to 700 K, at no pressure. r²SCAN relaxed the cells to zero pressure, though a cube keeps a shear stress of about 1 GPa, and aged them: it put a vacancy (neutral, and +2) or a proton at each O, or a hydride beside each metal atom, relaxed, undid that and relaxed again, and kept any form that was over 0.04 eV lower with no O–O or metal–metal bond. A wider search can still find lower ones. A sputtered or ALD film isn't made so, and its structure may differ.", "known_errors": "An initial-state shift can have the wrong sign beside a defect: in our first 450 or so defects, r²SCAN's hole added 0.4 to 1.0 eV at a hydroxyl, and took 0.3 to 1.0 eV from a metal with trapped electrons, 0.2 ± 0.1 from a hydride's metal and 0.1 ± 0.2 from an O beside a vacancy. Beside a charged defect that was alone, with no free carriers, the shifts would be roughly 0.2 eV higher for each positive charge and lower for each negative one, which can be 100% of them, and that isn't added. The few drawn atoms leave the zero of the shifts with a hole unsure by about 0.04 eV, or 8% of a shift of 0.5 eV. In five defects' cells, a cutoff of 600 eV or four k-points moved r²SCAN's shifts by at most 0.01 eV, or 2% of their mean size. Between gases, such shifts were within about 5% of those of PySCF with all electrons, though each metal had only two or three gases. No larger cell was tried, and no second code has repeated a film.", "lab_check": "Against hydroxyls' measured O 1s shifts in eight crystalline hydroxides and oxyhydroxides, r²SCAN's were 14% (0.16 eV) off on average, mostly too small, which passes our bar of 25%. LAK's and HSE06's were 12% off. In amorphous InGaZnO₄, ZnGa₂O₄ and ZnAl₂O₄, seven separations of O 1s from a metal's line, less the same in that metal's own oxide, were 92% (0.23 eV) off in r²SCAN, which misses that bar, though the sources themselves scatter by 0.1 to 0.3 eV. The shifts of metal–metal bonds in GaSe and InSe had the right sign and were 33% too small, but are too few for a test. No shift at a vacancy or a hydride was checked.", "series": "XPS shifts: added H atoms in amorphous InGaZnO₄", "cell": {"name": "cell 3, site 113", "atoms_with_no_defect": "In24 Ga24 Zn24 O96", "side_Å": 12.92, "film's_density_g/cm³": 5.84}, "charge": "−1", "hydrogen_is": "H on metal", "atoms_within_4_Å_of_the_defect_or_described_below,_by_their_numbers_in_this_cell,_xyz_in_Å": "H 168: 0.00 0.00 0.00; In 7: -1.49 -0.01 1.03; In 4: 1.28 -1.54 -0.26; O 110: 2.41 -0.28 0.96; O 73: -1.05 2.40 -0.67; O 155: -0.29 -2.21 -1.56; O 113: -2.66 -0.36 -0.95; O 158: -0.48 -0.20 2.86; O 133: -1.77 -2.12 0.93; Ga 40: -1.98 -2.10 -0.94; Ga 37: 0.46 3.01 0.13; In 10: 1.32 1.23 -2.48; O 77: 2.03 -0.80 -2.17; O 167: 1.93 2.27 -0.83; O 85: -0.49 0.55 -3.10; O 121: 0.32 2.54 1.90; O 143: 1.01 -2.56 1.74; In 6: 1.59 -0.52 2.84; O 102: -2.61 1.66 1.69; Zn 62: 3.35 1.23 0.22; Zn 65: -1.32 2.29 -2.71; Ga 41: -0.66 -3.43 1.59", "about_this_form": ["This form came from a search for H on metal, which usually isn't the lowest at this charge: in r²SCAN a hydroxyl beside a metal–metal bond is often lower.", "The film doesn't go back once this defect is undone, so its changes include a lasting rearrangement."], "atoms": [{"line": "O 1s of atom 155", "is": "the most changed O within 4 Å", "neighbours_(and_how_many_O_each_metal_has)": "Ga at 1.81 Å (4 O), In at 2.06 Å (5 O), In at 2.14 Å (5 O)", "from_the_defect_Å": 2.72, "in_the_perfect_film": "Ga at 1.80 Å (4 O), In at 2.08 Å (5 O), In at 2.12 Å (5 O)", "moved_from_there_Å": 0.34, "initial-state_shift_in_r²SCAN_eV": -0.47, "of_which_the_change_from_the_perfect_film_eV": -0.46, "shift_with_the_hole_eV": {"r²SCAN": -0.38, "LAK": -0.38, "HSE06": -0.39}}, {"line": "In 3d of atom 7", "is": "the nearest metal to an H on metal", "neighbours": "O at 2.10, 2.11, 2.13 and 2.33 Å; H at 1.81 Å; nearest metal Ga at 2.91 Å", "from_the_defect_Å": 1.81, "in_the_perfect_film": "O at 2.07, 2.12, 2.12, 2.21 and 2.24 Å; nearest metal Ga at 3.03 Å", "moved_from_there_Å": 1.85, "initial-state_shift_in_r²SCAN_eV": 0.28, "of_which_the_change_from_the_perfect_film_eV": 0.04, "shift_with_the_hole_eV": {"r²SCAN": 0.13, "LAK": 0.16, "HSE06": 0.12}}], "other_atoms_within_4_Å": {"columns": "the atom (and its neighbours), its distance from the defect in Å, its initial-state shift in r²SCAN, and the change in that from the perfect film, in eV", "rows": ["In 4 (5 O and 1 H, was 5 O) 2.02 -0.42 -0.28", "O 110 (In2Zn) 2.61 -0.58 -0.44", "O 73 (InGaZn) 2.71 -0.18 0.07", "O 113 (InGa2) 2.85 0.14 -0.28", "O 158 (In2Ga) 2.90 -0.41 0.09", "O 133 (InGa2) 2.91 -0.22 -0.26", "Ga 40 (4 O) 3.03 -0.37 -0.19", "Ga 37 (4 O) 3.05 0.11 0.16", "In 10 (5 O) 3.07 -0.01 -0.08", "O 77 (In3Zn) 3.08 0.22 -0.18", "O 167 (In2GaZn) 3.10 0.30 0.14", "O 85 (InGaZn) 3.19 -0.11 -0.07", "O 121 (InGa2) 3.19 0.32 0.19", "O 143 (In3Ga) 3.26 -0.11 -0.23", "In 6 (5 O) 3.30 -0.27 -0.03", "O 102 (In3Zn) 3.52 0.61 0.35", "Zn 62 (4 O) 3.57 -0.41 0.00", "Zn 65 (5 O) 3.78 0.23 0.26", "Ga 41 (4 O) 3.84 -0.18 -0.20"]}, "initial-state_shifts_in_r²SCAN_of_the_cell's_96_O": {"mean_change_from_the_perfect_film_of_the_12_within_4_Å_eV": -0.09, "greatest_eV": {"here": 0.9, "at_the_same_sites_in_the_perfect_film": 1.0}, "number_over_+0.8_eV": {"here": 1, "at_the_same_sites_in_the_perfect_film": 2}}, "rough_addition_to_the_shifts_beside_the_defect_if_it_were_alone,_with_no_background_or_free_carriers,_as_a_point_charge_in_the_film's_calculated_static_permittivity_eV": -0.2, "mean_seconds_for_one_hole_on_16_vCPUs,_with_the_last_two_starting_from_r²SCAN's_orbitals": {"the start in PBEsol": 358, "r²SCAN": 527, "LAK": 632, "HSE06": 2941}, "run_times": ["r²SCAN ground state, with core levels and field gradients, in VASP, 2 runs (168 to 169 atoms): 440 to 625 s each on 16 vCPUs (AMD EPYC, Intel Xeon).", "single points with a core hole in r²SCAN, then LAK, then HSE06, in VASP, 2 runs (169 atoms): 3,736 to 5,182 s each on 16 vCPUs (AMD EPYC, Intel Xeon).", "LAK ground state, with core levels and field gradients, in VASP (169 atoms): 819 s on 16 vCPUs (AMD EPYC).", "HSE06 ground state, with core levels and field gradients, in VASP (169 atoms): 4,504 s on 16 vCPUs (AMD EPYC)."]}